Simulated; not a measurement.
{"material": "amorphous Ba₀.₅Si₀.₅O₁.₂₉N₀.₁₄ on GaN", "family": "amorphous insulators on GaN and silicon carbide", "design": {"channel": "GaN", "host": "Ba", "guest": "Si", "share": 0.5, "nitrogen": 0.1}, "what": "one periodic stack of amorphous Ba₀.₅Si₀.₅O₁.₂₉N₀.₁₄ and GaN(0001), with two interfaces", "formula": "Ba23Ga120H18N128O66Si23", "method": "Quenched from the melt with the learned potential PET-MAD, and partly relaxed in r²SCAN with the channel's inner planes held. The barriers use this stack's line-up, HSE06 edges for the channel, and dielectric-dependent PBE0 edges for the vibrating glass. The channel is two mirrored halves, whose backs are capped with hydrogen and face each other across a gap.", "check_against_measurements": {"summary": "Barriers for holes were compared with 18 photoemission values from three groups, mostly of simple oxides on GaN. A change of insulator within one group's values was 0.63 eV off, against 1.03 eV for predicting no change, but among the metal oxides alone it was hardly better than predicting no change. Barriers for electrons failed the same check (1.6 eV off, no better than no change), and oxynitrides, the interface's own dipole and the other properties are unchecked.", "properties": {"barrier for holes": {"bar": "missed, with an error in a change of 0.63 eV, where 0.5 was allowed and predicting no change gives 1.03", "least_change_taken_as_resolved": "0.65 eV"}}, "failed": {"barrier for electrons": "an error in a change of 1.63 eV, against a bar of 0.50 and 1.60 for predicting no change"}}, "known_limit": "Against 12 measured cases on GaN and SiC, ten of this method's conduction edges were within about 0.8 eV, as often high as low. MgO's was about 3 eV too low, and that of an oxide of Al and Ti 1.5 eV too high. So a change in the barrier for electrons between insulators was no better than predicting none.", "caveats": ["By our own rule, a cell is partly crystallised if its cations' strongest Bragg peak is over half a perfect crystal's. Glassy ones have 0.15 to 0.4 of it, and some lie between.", "The hybrid's gaps of these glasses can miss those of real films by about 2 eV either way. Silica's is 9.9 eV against a measured 8.9 (Afanas'ev and Stesmans, 2000), and MgO's barriers on GaN are 2.3 eV for holes and 0.1 for electrons, against a measured 1.2 and 2.8 (Supardan and colleagues, 2019)."], "against_photoemission": "This very pair wasn't compared. In the check's SiO₂ on GaN, the barrier for holes is within 0.1 eV of the median of 2 series of measurements (whose values span 1.2 eV). Nitrogen moves the valence edge, and this design may miss by another amount.", "quench_ps": 13.8, "partly_crystallised": false, "strongest_bragg_peak_of_the_cations": 0.157, "barriers_ev": {"electrons": 2.702, "holes": 0.087}, "r2scan_gap_at_one_k_point_ev": 0.877, "largest_force_left_ev_angstrom": 0.193, "structure_from_learned_potential": {"lattice_angstrom": [[9.567, 5.524, 0.0], [-9.567, 5.524, 0.0], [0.0, 0.0, 49.756]], "sites_fractional": [["Ga", 0.9956, 0.4977, 0.5657], ["Ga", 0.1615, 0.8348, 0.5618], ["Ga", 0.9979, 0.0192, 0.564], ["Ga", 0.1451, 0.3111, 0.5617], ["Ga", 0.3226, 0.6611, 0.5631], ["Ga", 0.3388, 0.171, 0.5629], ["Ga", 0.491, 0.4981, 0.5646], ["Ga", 0.6655, 0.8321, 0.5636], ["Ga", 0.4981, 0.9951, 0.5663], ["Ga", 0.6659, 0.3281, 0.5652], ["Ga", 0.8306, 0.6729, 0.5647], ["Ga", 0.8547, 0.1684, 0.5633], ["N", 0.1585, 0.6658, 0.5504], ["N", 0.3374, 0.0017, 0.5518], ["N", 0.1749, 0.1639, 0.5487], ["N", 0.3196, 0.4908, 0.5521], ["N", 0.4953, 0.829, 0.5524], ["N", 0.5045, 0.3375, 0.5515], ["N", 0.6597, 0.6629, 0.5516], ["N", 0.8252, 0.9933, 0.5487], ["N", 0.6714, 0.1608, 0.5541], ["N", 0.8285, 0.5022, 0.5531], ["N", 0.9966, 0.8427, 0.5523], ["N", 0.9978, 0.3403, 0.5483], ["Ga", 0.1648, 0.6653, 0.5116], ["Ga", 0.3346, 0.0006, 0.5119], ["Ga", 0.1677, 0.166, 0.5105], ["Ga", 0.3313, 0.4985, 0.5121], ["Ga", 0.4999, 0.8333, 0.5122], ["Ga", 0.501, 0.3345, 0.512], ["Ga", 0.6659, 0.6662, 0.512], ["Ga", 0.8325, 0.9992, 0.5107], ["Ga", 0.6677, 0.1654, 0.5129], ["Ga", 0.8331, 0.5002, 0.5128], ["Ga", 0.999, 0.8351, 0.5122], ["Ga", 0.9996, 0.3348, 0.5105], ["N", 0.0, 0.5, 0.4988], ["N", 0.1667, 0.8333, 0.4988], ["N", 0.0, 0.0, 0.4988], ["N", 0.1667, 0.3333, 0.4988], ["N", 0.3333, 0.6667, 0.4988], ["N", 0.3333, 0.1667, 0.4988], ["N", 0.5, 0.5, 0.4988], ["N", 0.6667, 0.8333, 0.4988], ["N", 0.5, 0.0, 0.4988], ["N", 0.6667, 0.3333, 0.4988], ["N", 0.8333, 0.6667, 0.4988], ["N", 0.8333, 0.1667, 0.4988], ["Ga", 0.0, 0.5, 0.4595], ["Ga", 0.1667, 0.8333, 0.4595], ["Ga", 0.0, 0.0, 0.4595], ["Ga", 0.1667, 0.3333, 0.4595], ["Ga", 0.3333, 0.6667, 0.4595], ["Ga", 0.3333, 0.1667, 0.4595], ["Ga", 0.5, 0.5, 0.4595], ["Ga", 0.6667, 0.8333, 0.4595], ["Ga", 0.5, 0.0, 0.4595], ["Ga", 0.6667, 0.3333, 0.4595], ["Ga", 0.8333, 0.6667, 0.4595], ["Ga", 0.8333, 0.1667, 0.4595], ["N", 0.1667, 0.6667, 0.4466], ["N", 0.3333, 1.0, 0.4466], ["N", 0.1667, 0.1667, 0.4466], ["N", 0.3333, 0.5, 0.4466], ["N", 0.5, 0.8333, 0.4466], ["N", 0.5, 0.3333, 0.4466], ["N", 0.6667, 0.6667, 0.4466], ["N", 0.8333, 1.0, 0.4466], ["N", 0.6667, 0.1667, 0.4466], ["N", 0.8333, 0.5, 0.4466], ["N", 0.0, 0.8333, 0.4466], ["N", 1.0, 0.3333, 0.4466], ["Ga", 0.1667, 0.6667, 0.4073], ["Ga", 0.3333, 1.0, 0.4073], ["Ga", 0.1667, 0.1667, 0.4073], ["Ga", 0.3333, 0.5, 0.4073], ["Ga", 0.5, 0.8333, 0.4073], ["Ga", 0.5, 0.3333, 0.4073], ["Ga", 0.6667, 0.6667, 0.4073], ["Ga", 0.8333, 1.0, 0.4073], ["Ga", 0.6667, 0.1667, 0.4073], ["Ga", 0.8333, 0.5, 0.4073], ["Ga", 0.0, 0.8333, 0.4073], ["Ga", 1.0, 0.3333, 0.4073], ["N", 0.0, 0.5, 0.3944], ["N", 0.1667, 0.8333, 0.3944], ["N", 0.0, 0.0, 0.3944], ["N", 0.1667, 0.3333, 0.3944], ["N", 0.3333, 0.6667, 0.3944], ["N", 0.3333, 0.1667, 0.3944], ["N", 0.5, 0.5, 0.3944], ["N", 0.6667, 0.8333, 0.3944], ["N", 0.5, 0.0, 0.3944], ["N", 0.6667, 0.3333, 0.3944], ["N", 0.8333, 0.6667, 0.3944], ["N", 0.8333, 0.1667, 0.3944], ["Ga", 0.0, 0.5, 0.3551], ["Ga", 0.1667, 0.8333, 0.3551], ["Ga", 0.0, 0.0, 0.3551], ["Ga", 0.1667, 0.3333, 0.3551], ["Ga", 0.3333, 0.6667, 0.3551], ["Ga", 0.3333, 0.1667, 0.3551], ["Ga", 0.5, 0.5, 0.3551], ["Ga", 0.6667, 0.8333, 0.3551], ["Ga", 0.5, 0.0, 0.3551], ["Ga", 0.6667, 0.3333, 0.3551], ["Ga", 0.8333, 0.6667, 0.3551], ["Ga", 0.8333, 0.1667, 0.3551], ["N", 0.1667, 0.6667, 0.3422], ["N", 0.3333, 1.0, 0.3422], ["N", 0.1667, 0.1667, 0.3422], ["N", 0.3333, 0.5, 0.3422], ["N", 0.5, 0.8333, 0.3422], ["N", 0.5, 0.3333, 0.3422], ["N", 0.6667, 0.6667, 0.3422], ["N", 0.8333, 1.0, 0.3422], ["N", 0.6667, 0.1667, 0.3422], ["N", 0.8333, 0.5, 0.3422], ["N", 0.0, 0.8333, 0.3422], ["N", 1.0, 0.3333, 0.3422], ["H", 0.3333, 1.0, 0.3217], ["H", 0.1667, 0.1667, 0.3217], ["H", 0.3333, 0.5, 0.3217], ["H", 0.5, 0.8333, 0.3217], ["H", 0.6667, 0.6667, 0.3217], ["H", 0.6667, 0.1667, 0.3217], ["H", 0.8333, 0.5, 0.3217], ["H", 0.0, 0.8333, 0.3217], ["H", 1.0, 0.3333, 0.3217], ["Ga", 0.9993, 0.4954, 0.0003], ["Ga", 0.1675, 0.8355, 0.9999], ["Ga", 0.0018, 0.0118, 0.9992], ["Ga", 0.1702, 0.3378, 0.0001], ["Ga", 0.3333, 0.6663, 0.0078], ["Ga", 0.3316, 0.1649, 0.0019], ["Ga", 0.4986, 0.4964, 0.9992], ["Ga", 0.6734, 0.8335, 0.9965], ["Ga", 0.4999, 0.0003, 0.0013], ["Ga", 0.6627, 0.3295, 0.9996], ["Ga", 0.8372, 0.6667, 0.9994], ["Ga", 0.8324, 0.1675, 0.0015], ["N", 0.1658, 0.667, 0.0136], ["N", 0.3315, 0.9961, 0.0141], ["N", 0.169, 0.1717, 0.0133], ["N", 0.3376, 0.5019, 0.0141], ["N", 0.5049, 0.8333, 0.0113], ["N", 0.4995, 0.3335, 0.0134], ["N", 0.6675, 0.6647, 0.0108], ["N", 0.8308, 0.9983, 0.0128], ["N", 0.6658, 0.1665, 0.0135], ["N", 0.8312, 0.4963, 0.0124], ["N", 0.001, 0.8402, 0.0115], ["N", 0.0029, 0.3338, 0.0133], ["Ga", 0.1646, 0.6668, 0.0532], ["Ga", 0.3327, 0.9992, 0.0527], ["Ga", 0.1667, 0.167, 0.0524], ["Ga", 0.334, 0.498, 0.0534], ["Ga", 0.5036, 0.8356, 0.0525], ["Ga", 0.5005, 0.3336, 0.0523], ["Ga", 0.6668, 0.6666, 0.0511], ["Ga", 0.8331, 0.9993, 0.0519], ["Ga", 0.6671, 0.1676, 0.0525], ["Ga", 0.8324, 0.4991, 0.0519], ["Ga", 1.0, 0.8348, 0.0515], ["Ga", 0.0007, 0.3336, 0.0524], ["N", 0.0, 0.5, 0.0651], ["N", 0.1667, 0.8333, 0.0651], ["N", 0.0, 0.0, 0.0651], ["N", 0.1667, 0.3333, 0.0651], ["N", 0.3333, 0.6667, 0.0651], ["N", 0.3333, 0.1667, 0.0651], ["N", 0.5, 0.5, 0.0651], ["N", 0.6667, 0.8333, 0.0651], ["N", 0.5, 0.0, 0.0651], ["N", 0.6667, 0.3333, 0.0651], ["N", 0.8333, 0.6667, 0.0651], ["N", 0.8333, 0.1667, 0.0651], ["Ga", 0.0, 0.5, 0.1044], ["Ga", 0.1667, 0.8333, 0.1044], ["Ga", 0.0, 0.0, 0.1044], ["Ga", 0.1667, 0.3333, 0.1044], ["Ga", 0.3333, 0.6667, 0.1044], ["Ga", 0.3333, 0.1667, 0.1044], ["Ga", 0.5, 0.5, 0.1044], ["Ga", 0.6667, 0.8333, 0.1044], ["Ga", 0.5, 0.0, 0.1044], ["Ga", 0.6667, 0.3333, 0.1044], ["Ga", 0.8333, 0.6667, 0.1044], ["Ga", 0.8333, 0.1667, 0.1044], ["N", 0.1667, 0.6667, 0.1173], ["N", 0.3333, 1.0, 0.1173], ["N", 0.1667, 0.1667, 0.1173], ["N", 0.3333, 0.5, 0.1173], ["N", 0.5, 0.8333, 0.1173], ["N", 0.5, 0.3333, 0.1173], ["N", 0.6667, 0.6667, 0.1173], ["N", 0.8333, 1.0, 0.1173], ["N", 0.6667, 0.1667, 0.1173], ["N", 0.8333, 0.5, 0.1173], ["N", 0.0, 0.8333, 0.1173], ["N", 1.0, 0.3333, 0.1173], ["Ga", 0.1667, 0.6667, 0.1566], ["Ga", 0.3333, 1.0, 0.1566], ["Ga", 0.1667, 0.1667, 0.1566], ["Ga", 0.3333, 0.5, 0.1566], ["Ga", 0.5, 0.8333, 0.1566], ["Ga", 0.5, 0.3333, 0.1566], ["Ga", 0.6667, 0.6667, 0.1566], ["Ga", 0.8333, 1.0, 0.1566], ["Ga", 0.6667, 0.1667, 0.1566], ["Ga", 0.8333, 0.5, 0.1566], ["Ga", 0.0, 0.8333, 0.1566], ["Ga", 1.0, 0.3333, 0.1566], ["N", 0.0, 0.5, 0.1695], ["N", 0.1667, 0.8333, 0.1695], ["N", 0.0, 0.0, 0.1695], ["N", 0.1667, 0.3333, 0.1695], ["N", 0.3333, 0.6667, 0.1695], ["N", 0.3333, 0.1667, 0.1695], ["N", 0.5, 0.5, 0.1695], ["N", 0.6667, 0.8333, 0.1695], ["N", 0.5, 0.0, 0.1695], ["N", 0.6667, 0.3333, 0.1695], ["N", 0.8333, 0.6667, 0.1695], ["N", 0.8333, 0.1667, 0.1695], ["Ga", 0.0, 0.5, 0.2088], ["Ga", 0.1667, 0.8333, 0.2088], ["Ga", 0.0, 0.0, 0.2088], ["Ga", 0.1667, 0.3333, 0.2088], ["Ga", 0.3333, 0.6667, 0.2088], ["Ga", 0.3333, 0.1667, 0.2088], ["Ga", 0.5, 0.5, 0.2088], ["Ga", 0.6667, 0.8333, 0.2088], ["Ga", 0.5, 0.0, 0.2088], ["Ga", 0.6667, 0.3333, 0.2088], ["Ga", 0.8333, 0.6667, 0.2088], ["Ga", 0.8333, 0.1667, 0.2088], ["N", 0.1667, 0.6667, 0.2217], ["N", 0.3333, 1.0, 0.2217], ["N", 0.1667, 0.1667, 0.2217], ["N", 0.3333, 0.5, 0.2217], ["N", 0.5, 0.8333, 0.2217], ["N", 0.5, 0.3333, 0.2217], ["N", 0.6667, 0.6667, 0.2217], ["N", 0.8333, 1.0, 0.2217], ["N", 0.6667, 0.1667, 0.2217], ["N", 0.8333, 0.5, 0.2217], ["N", 0.0, 0.8333, 0.2217], ["N", 1.0, 0.3333, 0.2217], ["H", 0.3333, 1.0, 0.2422], ["H", 0.1667, 0.1667, 0.2422], ["H", 0.3333, 0.5, 0.2422], ["H", 0.5, 0.8333, 0.2422], ["H", 0.6667, 0.6667, 0.2422], ["H", 0.6667, 0.1667, 0.2422], ["H", 0.8333, 0.5, 0.2422], ["H", 0.0, 0.8333, 0.2422], ["H", 1.0, 0.3333, 0.2422], ["O", 0.6161, 0.2941, 0.9628], ["O", 0.5284, 0.6264, 0.8743], ["O", 0.4516, 0.9479, 0.6061], ["Si", 0.4441, 0.9746, 0.6449], ["Ba", 0.6077, 0.2719, 0.8334], ["Si", 0.0534, 0.0374, 0.8544], ["O", 0.4258, 0.3556, 0.8238], ["O", 0.5646, 0.9688, 0.6617], ["Ba", 0.3437, 0.3711, 0.7393], ["O", 0.835, 0.7034, 0.6021], ["O", 0.8927, 0.9773, 0.845], ["O", 0.2868, 0.8311, 0.7164], ["Ba", 0.0695, 0.6944, 0.687], ["Ba", 0.5784, 0.8923, 0.7397], ["N", 0.0846, 0.1392, 0.8842], ["O", 0.9029, 0.648, 0.8021], ["O", 0.3542, 0.1949, 0.6007], ["Si", 0.951, 0.5491, 0.8187], ["Si", 0.2533, 0.2639, 0.8916], ["O", 0.578, 0.8447, 0.9143], ["O", 0.118, 0.5995, 0.8148], ["Si", 0.9486, 0.1558, 0.8976], ["O", 0.3459, 0.1967, 0.8816], ["N", 0.3492, 0.1086, 0.7994], ["Ba", 0.1488, 0.019, 0.6307], ["O", 0.1586, 0.1392, 0.8307], ["O", 0.8424, 0.1813, 0.9652], ["Ba", 0.017, 0.477, 0.8869], ["Ba", 0.3886, 0.6767, 0.6835], ["Ba", 0.6005, 0.2363, 0.6946], ["O", 0.7042, 0.8553, 0.6003], ["O", 0.6305, 0.2776, 0.6022], ["O", 0.7597, 0.7495, 0.72], ["Si", 0.0096, 0.6542, 0.9523], ["O", 0.4704, 0.4725, 0.962], ["O", 0.3708, 0.5559, 0.9233], ["Ba", 0.0526, 0.9275, 0.9212], ["Si", 0.7623, 0.6032, 0.7147], ["Ba", 0.7908, 0.0976, 0.63], ["N", 0.4475, 0.1274, 0.6459], ["O", 0.2026, 0.3904, 0.9647], ["O", 0.0174, 0.0773, 0.9637], ["Ba", 0.3454, 0.5384, 0.8261], ["Si", 0.9916, 0.3227, 0.6771], ["Ba", 0.667, 0.5064, 0.926], ["O", 0.3631, 0.6042, 0.7334], ["O", 0.1905, 0.9003, 0.7594], ["O", 0.0201, 0.2162, 0.6585], ["O", 0.0141, 0.521, 0.9639], ["Si", 0.901, 0.2157, 0.7359], ["N", 0.0055, 0.169, 0.5891], ["O", 0.8694, 0.657, 0.963], ["O", 0.3859, 0.4951, 0.6523], ["Si", 0.4912, 0.2405, 0.6203], ["Si", 0.5044, 0.5164, 0.6317], ["O", 0.6189, 0.3199, 0.8878], ["O", 0.6968, 0.8311, 0.9601], ["Ba", 0.7987, 0.7076, 0.855], ["O", 0.2783, 0.4106, 0.8788], ["O", 0.6661, 0.8935, 0.7859], ["O", 0.2342, 0.2894, 0.7867], ["O", 0.1711, 0.8336, 0.5991], ["Si", 0.4762, 0.1481, 0.9543], ["Si", 0.2599, 0.9563, 0.7275], ["O", 0.4573, 0.5089, 0.6007], ["Ba", 0.9124, 0.1695, 0.8021], ["Si", 0.3608, 0.0238, 0.7721], ["Si", 0.3279, 0.425, 0.9444], ["Ba", 0.1689, 0.4204, 0.6227], ["O", 0.9685, 0.3408, 0.7577], ["O", 0.3358, 0.1414, 0.9657], ["O", 0.2954, 0.2958, 0.9237], ["O", 0.8734, 0.2041, 0.8767], ["O", 0.976, 0.4605, 0.6014], ["Si", 0.2962, 0.2235, 0.8085], ["Si", 0.5537, 0.9236, 0.8019], ["O", 0.2994, 0.6555, 0.8817], ["Si", 0.77, 0.7836, 0.6198], ["O", 0.4867, 0.0129, 0.9647], ["O", 0.6203, 0.4605, 0.7245], ["O", 0.9172, 0.5602, 0.8507], ["Ba", 0.6417, 0.9467, 0.8652], ["O", 0.7745, 0.7623, 0.9131], ["N", 0.4056, 0.1022, 0.7398], ["O", 0.8941, 0.618, 0.7342], ["O", 0.8409, 0.303, 0.668], ["O", 0.6484, 0.0735, 0.8177], ["O", 0.2955, 0.6727, 0.6], ["O", 0.882, 0.9007, 0.64], ["O", 0.995, 0.2672, 0.7078], ["Ba", 0.8254, 0.4961, 0.6341], ["O", 0.4493, 0.1191, 0.9222], ["O", 0.145, 0.9638, 0.7079], ["O", 0.8049, 0.5864, 0.684], ["O", 0.0723, 0.9068, 0.8634], ["O", 0.5437, 0.3921, 0.6356], ["Ba", 0.9315, 0.9851, 0.6959], ["O", 0.4627, 0.0444, 0.873], ["Si", 0.3846, 0.5771, 0.8897], ["Ba", 0.7501, 0.3818, 0.7617], ["Ba", 0.3571, 0.8252, 0.9243], ["Si", 0.9357, 0.1429, 0.9467], ["O", 0.9016, 0.0734, 0.7446], ["Ba", 0.2606, 0.8692, 0.835], ["Si", 0.7161, 0.8566, 0.9273], ["O", 0.6467, 0.6628, 0.6385], ["O", 0.1476, 0.8024, 0.9628], ["O", 0.0135, 0.6615, 0.92], ["O", 0.8523, 0.3859, 0.8093], ["O", 0.1118, 0.4863, 0.6737], ["O", 0.0236, 0.2686, 0.9234], ["Ba", 0.1815, 0.6371, 0.759], ["Ba", 0.9178, 0.8253, 0.7658], ["N", 0.8526, 0.0252, 0.9208], ["Si", 0.4774, 0.1733, 0.8907], ["Si", 0.2887, 0.8038, 0.6124], ["O", 0.4719, 0.8054, 0.8256], ["N", 0.4293, 0.9193, 0.7804], ["O", 0.7411, 0.1792, 0.7296], ["N", 0.2855, 0.8231, 0.6461]]}, "structure_after_r2scan": {"lattice_angstrom": [[9.567, 5.524, 0.0], [-9.567, 5.524, 0.0], [0.0, 0.0, 49.756]], "sites_fractional": [["Ga", 0.9966, 0.4964, 0.5656], ["Ga", 0.1622, 0.8333, 0.5625], ["Ga", 0.9983, 0.0183, 0.5645], ["Ga", 0.1453, 0.3096, 0.5621], ["Ga", 0.3234, 0.6598, 0.5632], ["Ga", 0.3384, 0.1671, 0.5638], ["Ga", 0.4921, 0.496, 0.5646], ["Ga", 0.6671, 0.8289, 0.5637], ["Ga", 0.4988, 0.9923, 0.5663], ["Ga", 0.6661, 0.3262, 0.5647], ["Ga", 0.8312, 0.6685, 0.5643], ["Ga", 0.8547, 0.1675, 0.5633], ["N", 0.1597, 0.6653, 0.5504], ["N", 0.338, 0.9995, 0.5518], ["N", 0.1759, 0.1624, 0.5491], ["N", 0.3208, 0.4896, 0.5522], ["N", 0.497, 0.8267, 0.5523], ["N", 0.5032, 0.3341, 0.5516], ["N", 0.6605, 0.6602, 0.5513], ["N", 0.8255, 0.9916, 0.5488], ["N", 0.6712, 0.1589, 0.5537], ["N", 0.8292, 0.4991, 0.5525], ["N", 0.9971, 0.8409, 0.5525], ["N", 0.9987, 0.339, 0.5481], ["Ga", 0.1649, 0.6655, 0.5117], ["Ga", 0.3345, 0.0004, 0.5122], ["Ga", 0.168, 0.1659, 0.5109], ["Ga", 0.3312, 0.4982, 0.5124], ["Ga", 0.5002, 0.8331, 0.5124], ["Ga", 0.5006, 0.3339, 0.5122], ["Ga", 0.6659, 0.6659, 0.5121], ["Ga", 0.8325, 0.999, 0.5109], ["Ga", 0.6677, 0.1649, 0.5129], ["Ga", 0.8332, 0.4998, 0.5127], ["Ga", 0.9993, 0.8352, 0.5125], ["Ga", 0.9998, 0.3347, 0.5105], ["N", 0.0, 0.5, 0.4988], ["N", 0.1667, 0.8333, 0.4988], ["N", 0.0, 0.0, 0.4988], ["N", 0.1667, 0.3333, 0.4988], ["N", 0.3333, 0.6667, 0.4988], ["N", 0.3333, 0.1667, 0.4988], ["N", 0.5, 0.5, 0.4988], ["N", 0.6667, 0.8333, 0.4988], ["N", 0.5, 0.0, 0.4988], ["N", 0.6667, 0.3333, 0.4988], ["N", 0.8333, 0.6667, 0.4988], ["N", 0.8333, 0.1667, 0.4988], ["Ga", 0.0, 0.5, 0.4595], ["Ga", 0.1667, 0.8333, 0.4595], ["Ga", 0.0, 0.0, 0.4595], ["Ga", 0.1667, 0.3333, 0.4595], ["Ga", 0.3333, 0.6667, 0.4595], ["Ga", 0.3333, 0.1667, 0.4595], ["Ga", 0.5, 0.5, 0.4595], ["Ga", 0.6667, 0.8333, 0.4595], ["Ga", 0.5, 0.0, 0.4595], ["Ga", 0.6667, 0.3333, 0.4595], ["Ga", 0.8333, 0.6667, 0.4595], ["Ga", 0.8333, 0.1667, 0.4595], ["N", 0.1667, 0.6667, 0.4466], ["N", 0.3333, 1.0, 0.4466], ["N", 0.1667, 0.1667, 0.4466], ["N", 0.3333, 0.5, 0.4466], ["N", 0.5, 0.8333, 0.4466], ["N", 0.5, 0.3333, 0.4466], ["N", 0.6667, 0.6667, 0.4466], ["N", 0.8333, 1.0, 0.4466], ["N", 0.6667, 0.1667, 0.4466], ["N", 0.8333, 0.5, 0.4466], ["N", 0.0, 0.8333, 0.4466], ["N", 1.0, 0.3333, 0.4466], ["Ga", 0.1667, 0.6667, 0.4073], ["Ga", 0.3333, 1.0, 0.4073], ["Ga", 0.1667, 0.1667, 0.4073], ["Ga", 0.3333, 0.5, 0.4073], ["Ga", 0.5, 0.8333, 0.4073], ["Ga", 0.5, 0.3333, 0.4073], ["Ga", 0.6667, 0.6667, 0.4073], ["Ga", 0.8333, 1.0, 0.4073], ["Ga", 0.6667, 0.1667, 0.4073], ["Ga", 0.8333, 0.5, 0.4073], ["Ga", 0.0, 0.8333, 0.4073], ["Ga", 1.0, 0.3333, 0.4073], ["N", 0.0, 0.5, 0.3944], ["N", 0.1667, 0.8333, 0.3944], ["N", 0.0, 0.0, 0.3944], ["N", 0.1667, 0.3333, 0.3944], ["N", 0.3333, 0.6667, 0.3944], ["N", 0.3333, 0.1667, 0.3944], ["N", 0.5, 0.5, 0.3944], ["N", 0.6667, 0.8333, 0.3944], ["N", 0.5, 0.0, 0.3944], ["N", 0.6667, 0.3333, 0.3944], ["N", 0.8333, 0.6667, 0.3944], ["N", 0.8333, 0.1667, 0.3944], ["Ga", 0.0, 0.5, 0.3551], ["Ga", 0.1667, 0.8333, 0.3551], ["Ga", 0.0, 0.0, 0.3551], ["Ga", 0.1667, 0.3333, 0.3551], ["Ga", 0.3333, 0.6667, 0.3551], ["Ga", 0.3333, 0.1667, 0.3551], ["Ga", 0.5, 0.5, 0.3551], ["Ga", 0.6667, 0.8333, 0.3551], ["Ga", 0.5, 0.0, 0.3551], ["Ga", 0.6667, 0.3333, 0.3551], ["Ga", 0.8333, 0.6667, 0.3551], ["Ga", 0.8333, 0.1667, 0.3551], ["N", 0.1667, 0.6667, 0.3422], ["N", 0.3333, 1.0, 0.3422], ["N", 0.1667, 0.1667, 0.3422], ["N", 0.3333, 0.5, 0.3422], ["N", 0.5, 0.8333, 0.3422], ["N", 0.5, 0.3333, 0.3422], ["N", 0.6667, 0.6667, 0.3422], ["N", 0.8333, 1.0, 0.3422], ["N", 0.6667, 0.1667, 0.3422], ["N", 0.8333, 0.5, 0.3422], ["N", 0.0, 0.8333, 0.3422], ["N", 1.0, 0.3333, 0.3422], ["H", 0.3333, 1.0, 0.3217], ["H", 0.1667, 0.1667, 0.3217], ["H", 0.3333, 0.5, 0.3217], ["H", 0.5, 0.8333, 0.3217], ["H", 0.6667, 0.6667, 0.3217], ["H", 0.6667, 0.1667, 0.3217], ["H", 0.8333, 0.5, 0.3217], ["H", 0.0, 0.8333, 0.3217], ["H", 1.0, 0.3333, 0.3217], ["Ga", 1.0, 0.4975, 0.9998], ["Ga", 0.1687, 0.8376, 0.9996], ["Ga", 0.0026, 0.0156, 0.9988], ["Ga", 0.1717, 0.3405, 0.9996], ["Ga", 0.3333, 0.6667, 0.0068], ["Ga", 0.3328, 0.1673, 0.0018], ["Ga", 0.5004, 0.4995, 0.9993], ["Ga", 0.675, 0.8367, 0.9961], ["Ga", 0.5007, 0.0028, 0.0007], ["Ga", 0.6638, 0.3321, 0.9994], ["Ga", 0.8389, 0.6696, 0.9991], ["Ga", 0.8331, 0.1699, 0.0009], ["N", 0.1667, 0.6687, 0.0135], ["N", 0.3325, 0.9982, 0.014], ["N", 0.1704, 0.1745, 0.0133], ["N", 0.3391, 0.5038, 0.0143], ["N", 0.5052, 0.835, 0.011], ["N", 0.5008, 0.3359, 0.0135], ["N", 0.6697, 0.6682, 0.0108], ["N", 0.8318, 0.0013, 0.0128], ["N", 0.6667, 0.1687, 0.0134], ["N", 0.8322, 0.4986, 0.0124], ["N", 0.0026, 0.8434, 0.0114], ["N", 0.0042, 0.336, 0.0131], ["Ga", 0.1649, 0.6669, 0.0529], ["Ga", 0.3328, 0.9994, 0.0525], ["Ga", 0.1668, 0.1675, 0.0522], ["Ga", 0.3341, 0.4984, 0.0532], ["Ga", 0.5034, 0.8357, 0.0521], ["Ga", 0.5006, 0.3339, 0.0522], ["Ga", 0.6672, 0.667, 0.0509], ["Ga", 0.8332, 0.9998, 0.0517], ["Ga", 0.6672, 0.1678, 0.0522], ["Ga", 0.8323, 0.4993, 0.0517], ["Ga", 0.0002, 0.8354, 0.0513], ["Ga", 0.0009, 0.3338, 0.0521], ["N", 0.0, 0.5, 0.0651], ["N", 0.1667, 0.8333, 0.0651], ["N", 0.0, 0.0, 0.0651], ["N", 0.1667, 0.3333, 0.0651], ["N", 0.3333, 0.6667, 0.0651], ["N", 0.3333, 0.1667, 0.0651], ["N", 0.5, 0.5, 0.0651], ["N", 0.6667, 0.8333, 0.0651], ["N", 0.5, 0.0, 0.0651], ["N", 0.6667, 0.3333, 0.0651], ["N", 0.8333, 0.6667, 0.0651], ["N", 0.8333, 0.1667, 0.0651], ["Ga", 0.0, 0.5, 0.1044], ["Ga", 0.1667, 0.8333, 0.1044], ["Ga", 0.0, 0.0, 0.1044], ["Ga", 0.1667, 0.3333, 0.1044], ["Ga", 0.3333, 0.6667, 0.1044], ["Ga", 0.3333, 0.1667, 0.1044], ["Ga", 0.5, 0.5, 0.1044], ["Ga", 0.6667, 0.8333, 0.1044], ["Ga", 0.5, 0.0, 0.1044], ["Ga", 0.6667, 0.3333, 0.1044], ["Ga", 0.8333, 0.6667, 0.1044], ["Ga", 0.8333, 0.1667, 0.1044], ["N", 0.1667, 0.6667, 0.1173], ["N", 0.3333, 1.0, 0.1173], ["N", 0.1667, 0.1667, 0.1173], ["N", 0.3333, 0.5, 0.1173], ["N", 0.5, 0.8333, 0.1173], ["N", 0.5, 0.3333, 0.1173], ["N", 0.6667, 0.6667, 0.1173], ["N", 0.8333, 1.0, 0.1173], ["N", 0.6667, 0.1667, 0.1173], ["N", 0.8333, 0.5, 0.1173], ["N", 0.0, 0.8333, 0.1173], ["N", 1.0, 0.3333, 0.1173], ["Ga", 0.1667, 0.6667, 0.1566], ["Ga", 0.3333, 1.0, 0.1566], ["Ga", 0.1667, 0.1667, 0.1566], ["Ga", 0.3333, 0.5, 0.1566], ["Ga", 0.5, 0.8333, 0.1566], ["Ga", 0.5, 0.3333, 0.1566], ["Ga", 0.6667, 0.6667, 0.1566], ["Ga", 0.8333, 1.0, 0.1566], ["Ga", 0.6667, 0.1667, 0.1566], ["Ga", 0.8333, 0.5, 0.1566], ["Ga", 0.0, 0.8333, 0.1566], ["Ga", 1.0, 0.3333, 0.1566], ["N", 0.0, 0.5, 0.1695], ["N", 0.1667, 0.8333, 0.1695], ["N", 0.0, 0.0, 0.1695], ["N", 0.1667, 0.3333, 0.1695], ["N", 0.3333, 0.6667, 0.1695], ["N", 0.3333, 0.1667, 0.1695], ["N", 0.5, 0.5, 0.1695], ["N", 0.6667, 0.8333, 0.1695], ["N", 0.5, 0.0, 0.1695], ["N", 0.6667, 0.3333, 0.1695], ["N", 0.8333, 0.6667, 0.1695], ["N", 0.8333, 0.1667, 0.1695], ["Ga", 0.0, 0.5, 0.2088], ["Ga", 0.1667, 0.8333, 0.2088], ["Ga", 0.0, 0.0, 0.2088], ["Ga", 0.1667, 0.3333, 0.2088], ["Ga", 0.3333, 0.6667, 0.2088], ["Ga", 0.3333, 0.1667, 0.2088], ["Ga", 0.5, 0.5, 0.2088], ["Ga", 0.6667, 0.8333, 0.2088], ["Ga", 0.5, 0.0, 0.2088], ["Ga", 0.6667, 0.3333, 0.2088], ["Ga", 0.8333, 0.6667, 0.2088], ["Ga", 0.8333, 0.1667, 0.2088], ["N", 0.1667, 0.6667, 0.2217], ["N", 0.3333, 1.0, 0.2217], ["N", 0.1667, 0.1667, 0.2217], ["N", 0.3333, 0.5, 0.2217], ["N", 0.5, 0.8333, 0.2217], ["N", 0.5, 0.3333, 0.2217], ["N", 0.6667, 0.6667, 0.2217], ["N", 0.8333, 1.0, 0.2217], ["N", 0.6667, 0.1667, 0.2217], ["N", 0.8333, 0.5, 0.2217], ["N", 0.0, 0.8333, 0.2217], ["N", 1.0, 0.3333, 0.2217], ["H", 0.3333, 1.0, 0.2422], ["H", 0.1667, 0.1667, 0.2422], ["H", 0.3333, 0.5, 0.2422], ["H", 0.5, 0.8333, 0.2422], ["H", 0.6667, 0.6667, 0.2422], ["H", 0.6667, 0.1667, 0.2422], ["H", 0.8333, 0.5, 0.2422], ["H", 0.0, 0.8333, 0.2422], ["H", 1.0, 0.3333, 0.2422], ["O", 0.6179, 0.3004, 0.9627], ["O", 0.5354, 0.6411, 0.8744], ["O", 0.4559, 0.9415, 0.6052], ["Si", 0.4528, 0.9657, 0.6454], ["Ba", 0.6269, 0.3159, 0.8345], ["Si", 0.0667, 0.0475, 0.8558], ["O", 0.4286, 0.3773, 0.8254], ["O", 0.5705, 0.9509, 0.6611], ["Ba", 0.3513, 0.3635, 0.7449], ["O", 0.8321, 0.6844, 0.6015], ["O", 0.909, 0.9953, 0.8454], ["O", 0.2676, 0.808, 0.7185], ["Ba", 0.0613, 0.6787, 0.6871], ["Ba", 0.5406, 0.8775, 0.7415], ["N", 0.0965, 0.1559, 0.8843], ["O", 0.9667, 0.7316, 0.8109], ["O", 0.3536, 0.1821, 0.6017], ["Si", 0.9552, 0.5836, 0.8205], ["Si", 0.2638, 0.2809, 0.892], ["O", 0.5832, 0.8578, 0.914], ["O", 0.113, 0.603, 0.8233], ["Si", 0.9586, 0.1711, 0.8974], ["O", 0.3616, 0.2211, 0.8815], ["N", 0.3628, 0.1674, 0.7898], ["Ba", 0.1658, 0.0159, 0.6378], ["O", 0.181, 0.1278, 0.8316], ["O", 0.842, 0.1879, 0.9648], ["Ba", 0.024, 0.4949, 0.8828], ["Ba", 0.3804, 0.6576, 0.6859], ["Ba", 0.611, 0.2387, 0.6934], ["O", 0.7127, 0.8459, 0.6002], ["O", 0.6328, 0.2781, 0.6014], ["O", 0.772, 0.7269, 0.7198], ["Si", 0.0115, 0.6581, 0.9518], ["O", 0.4774, 0.4836, 0.9623], ["O", 0.3802, 0.572, 0.9239], ["Ba", 0.0559, 0.9365, 0.9215], ["Si", 0.7664, 0.5758, 0.7179], ["Ba", 0.7984, 0.0832, 0.6307], ["N", 0.4654, 0.1226, 0.6458], ["O", 0.2108, 0.4065, 0.965], ["O", 0.0208, 0.0901, 0.9641], ["Ba", 0.3464, 0.5669, 0.827], ["Si", 0.9943, 0.3081, 0.6773], ["Ba", 0.6726, 0.5138, 0.9252], ["O", 0.345, 0.5853, 0.7363], ["O", 0.1886, 0.9193, 0.7578], ["O", 0.0285, 0.2037, 0.6593], ["O", 0.013, 0.5237, 0.9637], ["Si", 0.8938, 0.1897, 0.7357], ["N", 0.004, 0.1688, 0.5888], ["O", 0.872, 0.6623, 0.9628], ["O", 0.3884, 0.4921, 0.6522], ["Si", 0.4948, 0.2331, 0.6204], ["Si", 0.5069, 0.5096, 0.632], ["O", 0.6303, 0.3266, 0.8888], ["O", 0.704, 0.8443, 0.96], ["Ba", 0.8024, 0.7289, 0.8568], ["O", 0.2864, 0.4267, 0.8794], ["O", 0.6629, 0.919, 0.7865], ["O", 0.2145, 0.3149, 0.7939], ["O", 0.1748, 0.8341, 0.5995], ["Si", 0.478, 0.1546, 0.9541], ["Si", 0.2531, 0.9467, 0.7253], ["O", 0.4603, 0.5024, 0.6008], ["Ba", 0.9214, 0.1572, 0.8015], ["Si", 0.3591, 0.0482, 0.7683], ["Si", 0.336, 0.4398, 0.9446], ["Ba", 0.169, 0.4172, 0.6234], ["O", 0.9452, 0.3104, 0.7583], ["O", 0.3372, 0.1467, 0.9657], ["O", 0.3043, 0.311, 0.9241], ["O", 0.8855, 0.2211, 0.8764], ["O", 0.9783, 0.4588, 0.6011], ["Si", 0.2998, 0.2489, 0.8094], ["Si", 0.5582, 0.9597, 0.8025], ["O", 0.3072, 0.6696, 0.882], ["Si", 0.7761, 0.771, 0.6195], ["O", 0.4885, 0.019, 0.9643], ["O", 0.6225, 0.444, 0.73], ["O", 0.8771, 0.5459, 0.8504], ["Ba", 0.647, 0.9732, 0.8652], ["O", 0.7787, 0.7722, 0.9135], ["N", 0.4042, 0.0961, 0.7342], ["O", 0.9027, 0.5952, 0.7361], ["O", 0.8458, 0.287, 0.6664], ["O", 0.6613, 0.1124, 0.817], ["O", 0.2944, 0.6683, 0.5999], ["O", 0.8927, 0.8856, 0.6394], ["O", 0.9916, 0.2542, 0.7083], ["Ba", 0.8239, 0.4813, 0.6348], ["O", 0.45, 0.128, 0.9221], ["O", 0.1434, 0.9486, 0.7031], ["O", 0.7912, 0.5364, 0.6872], ["O", 0.0767, 0.9156, 0.8676], ["O", 0.5406, 0.3816, 0.6363], ["Ba", 0.9194, 0.9651, 0.6959], ["O", 0.4608, 0.0536, 0.8731], ["Si", 0.3929, 0.5924, 0.8902], ["Ba", 0.6982, 0.3067, 0.7631], ["Ba", 0.3587, 0.8411, 0.9218], ["Si", 0.9386, 0.1533, 0.9463], ["O", 0.9128, 0.0581, 0.7447], ["Ba", 0.2555, 0.8963, 0.8306], ["Si", 0.7206, 0.8682, 0.927], ["O", 0.6532, 0.6526, 0.6386], ["O", 0.1505, 0.8053, 0.9627], ["O", 0.0153, 0.6667, 0.9196], ["O", 0.8544, 0.4539, 0.8009], ["O", 0.1126, 0.4731, 0.6741], ["O", 0.0291, 0.2806, 0.9238], ["Ba", 0.1266, 0.5845, 0.7583], ["Ba", 0.9187, 0.8191, 0.7655], ["N", 0.8591, 0.0367, 0.9202], ["Si", 0.4836, 0.1848, 0.8907], ["Si", 0.2923, 0.8023, 0.6124], ["O", 0.473, 0.843, 0.8262], ["N", 0.4372, 0.9618, 0.7814], ["O", 0.7325, 0.141, 0.7277], ["N", 0.2902, 0.8208, 0.6461]]}, "definitions": "The barrier for holes is the channel's valence edge less the insulator's, and that for electrons is the insulator's conduction edge less the channel's. By our own rule, the glass's valence edge passes over one filled level for every 20 anions, which in oxides usually puts it 0.2 to 0.7 eV under the highest, and with nitrogen can put it further. Its conduction edge passes over up to as many empty levels that are spread over fewer than ten atoms.", "run_times": ["r²SCAN and HSE06 on the channel's crystal (4 atoms): 11 s on 16 vCPUs (Intel Xeon).", "melt, quench and vibrations of the glass with PET-MAD, 6 runs (102 atoms): 1,307 to 1,697 s each on 4 vCPUs (AMD EPYC).", "r²SCAN relaxation of the glass in the DFT code, 6 runs (102 atoms): 195 to 742 s each on 16 vCPUs (Intel Xeon).", "levels of the glass in the DFT code, once with HSE06 and twice with dielectric-dependent PBE0, 6 runs (102 atoms): 338 to 494 s each on 16 vCPUs (Intel Xeon).", "melt and quench of the insulator on the channel with PET-MAD, 10 runs (288 atoms): 1,045 to 1,647 s each on 16 vCPUs (AMD EPYC).", "r²SCAN relaxation of the stack in the DFT code, 10 runs (378 atoms): 562 to 1,182 s each on 16 vCPUs (AMD EPYC, Intel Xeon)."]}